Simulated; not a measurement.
{"formula": "MnP4O12", "space_group": "P2_1", "property": "orbital make-up of the electronic states", "method": {"name": "r²SCAN+U (U = 1.7 eV on Mn), with Löwdin's projections of the states", "program": "our DFT code", "known_error": "In our tests on eleven compounds of Cr to Ni, VASP's U, which acts on other orbitals than our DFT code's, gave the d states 1 to 9 points more of the valence edge, in one made the lowest empty state another band's, and moved the d states' centre up by up to 0.4 eV and the anion's p down by up to 0.6 in the five where those were compared, while another choice of orbitals often changes a share by 10 to 60% of itself."}, "notes": ["Our DFT code projects the states on free atoms' orbitals, made orthogonal by Löwdin's method, and our own script averages over energy, so counts and shares are approximate.", "A shell's centre is the mean energy of the middle 80% of its filled states, over all its element's atoms, and its marks are the means around their 10% and 90% points. Its count includes its share of the bonds, so a formally empty shell has one too.", "Energies are from the valence-band top, and states are counted down to −12 eV. A shell may have gaps between its marks, so its centre is a mean and needn't be a level. Weight in a distant band can pull a mark far out, and the centre too.", "The U lowers the filled states of the shell that it acts on and raises the empty ones, so these figures depend on its size.", "The shares of the highest filled and the lowest empty state are means over any states that are degenerate with them. Those within 0.3 eV can differ, since a flatter band nearby can outweigh that state.", "The rest of the states lies in shells that aren't named, such as most elements' outer s, or in no orbital, as between the atoms. Most metals' empty p shells aren't projected on, so their neighbours' counts and shares take in part of that weight.", "The remaining notes are on the crystal's structure and ground state.", "In our tests on oxides, the gap in r²SCAN with a U missed measured ones by 0.5 eV on average, and was about as often too wide as too narrow.", "r²SCAN+U can choose the wrong magnetic order, or give one to a crystal that really has none."], "caution": "Some of these results are doubtful; see the notes after them.", "values": {"filled_shells": {"Mn 3d": {"electrons_per_atom": 4.7, "centre_eV": -4.77, "lower_mark_eV": -7.2, "upper_mark_eV": -1.8}, "P 3p": {"electrons_per_atom": 1.1, "centre_eV": -6.13, "lower_mark_eV": -10.2, "upper_mark_eV": -1.7}, "O 2p": {"electrons_per_atom": 4.9, "centre_eV": -3.52, "lower_mark_eV": -7.9, "upper_mark_eV": -0.7}}, "shares_within_0.3_eV_of_the_valence_band_top_percent": {"O 2p": 93, "P 3p": 3, "Mn 3d": 1, "the rest": 3}, "shares_within_0.3_eV_of_the_conduction_band_bottom_percent": {"Mn 3d": 55, "O 2p": 34, "P 3p": 2, "the rest": 9}, "shares_of_the_highest_filled_state_percent": {"O 2p": 93, "P 3p": 3, "Mn 3d": 2, "the rest": 2}, "shares_of_the_lowest_empty_state_percent": {"Mn 3d": 54, "O 2p": 33, "P 3p": 2, "the rest": 11}, "other_spins_edge_below_the_valence_band_top_eV": 0.07, "other_spins_edge_above_the_conduction_band_bottom_eV": 0.94, "top_and_bottom_have_opposite_spins": false}, "structure": {"cell": {"a": 5.017, "b": 13.244, "c": 7.259, "beta": 101.6}, "sites": [["Mn", "2a", 0.0088, -0.0019, 0.0135], ["P", "2a", 0.2759, 0.5925, 0.3628], ["P", "2a", 0.3849, 0.9432, 0.4099], ["P", "2a", 0.4688, 0.3616, 0.9305], ["P", "2a", 0.4814, 0.1342, 0.9486], ["O", "2a", 0.1231, 0.5067, 0.2435], ["O", "2a", 0.1332, 0.9813, 0.2726], ["O", "2a", 0.1363, 0.6861, 0.3867], ["O", "2a", 0.1969, 0.3763, 0.9837], ["O", "2a", 0.2136, 0.1194, 0.0086], ["O", "2a", 0.2831, 0.5767, 0.9349], ["O", "2a", 0.3523, 0.8929, 0.5809], ["O", "2a", 0.3036, 0.9254, 0.9621], ["O", "2a", 0.4423, 0.7493, 0.0212], ["O", "2a", 0.4194, 0.5412, 0.5539], ["O", "2a", 0.4468, 0.3739, 0.7138], ["O", "2a", 0.4585, 0.1132, 0.7351]], "relaxed_in": "r²SCAN+U (U = 1.7 eV on Mn)", "starting_structure": "a calculated one from the Materials Project"}, "ground_state": {"method": "r²SCAN+U", "program": "our DFT code", "energy_above_hull_meV_per_atom": 41, "magnetic_order": "ferromagnetic", "kind_of_order_is_decided_in_this_method": false}, "notes_on_the_results": {"notes": ["What a shell has below the lowest energy that is counted, as in the 2s bands of N, O and F, is left out, so its count can be short. That limit may run through a band here, so the marks and centres of P 3p may depend on it.", "The remaining notes are on the crystal's structure and ground state.", "The crystal's relaxation moved far from the starting structure.", "Another structure of this formula, one from the Materials Project in space group Pbcn, lies 9 meV per atom below the crystal.", "The magnetic order is undecided, since the lowest states are too close to rank with confidence."]}, "run_times": {"this_property": ["Our DFT code, r²SCAN+U single point with density of states (34 atoms, 60 k-points, 440-point k-mesh for the density of states, spin-polarised): 6.3 min on 16 vCPUs (Intel Xeon)."]}}